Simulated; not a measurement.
{"formula": "CrRhAs2", "space_group": "Pmn2_1", "property": "magnetocrystalline anisotropy and orbital moments", "method": {"name": "r²SCAN with spin–orbit coupling, in the projected form, by second variation, summed by tetrahedra, without the spins' canting", "program": "dft", "known_error": "On 20 ferromagnetic metals in our tests, given their measured structures and orders, it had the measured easy direction for 16 and the anisotropy constant within a factor of two for 10, but another order can reverse its sign. r²SCAN has no unique form for spins that can tilt. On 60 random magnets with small cells, in the DFT code but with smearing, older PAW data and coarser k-meshes, the spin–orbit part in its multicollinear form, which we trust less, differed from the projected form's by a median of 21%, and had the other sign for 6."}, "notes": ["The anisotropy field is 2K/M, the magnetic hardness is √(K/μ₀M²), and the bound on the energy product is for a coercivity as large as that field.", "The anisotropy is for 0 K, and includes the dipolar energy. We haven't tested the orbital moments against measurements.", "An element's sites are numbered as they come in the structure.", "The remaining notes are on the crystal's structure and ground state.", "r²SCAN puts the magnetic metals Cr, Fe and Co too low in energy beside many of their compounds, so one that has been made can seem unstable, most of all where that element is among its competing phases.", "r²SCAN can give a metal moments that are too large, or that the real one lacks, and can choose the wrong order."], "structure": {"cell": {"a": 3.664, "b": 5.596, "c": 6.152}, "sites": [["Cr", "2a", 0, 0.2417, 0], ["Rh", "2a", 0, 0.7462, 0.0967], ["As", "2a", 0, 0.0605, 0.3795], ["As", "2a", 0, 0.5458, 0.7143]], "relaxed_in": "r²SCAN", "starting_structure": "a calculated one from the Open Quantum Materials Database"}, "values": {"anisotropy_constant_MJ_per_m3": 0.25, "anisotropy_energy_meV_per_magnetic_atom": 0.1, "easy_axis": "c", "hard_axis": "a", "direction_is_clear_of_the_k_point_error": true, "anisotropy_field_T": 1.3, "magnetic_hardness_parameter": 1.18, "bound_on_the_energy_product_kJ_per_m3": 45, "spin_magnetisation_T": 0.48, "orbital_moments_μB": {"spins along c": {"Cr": 0.004, "Rh": 0.005, "As2": 0.002}, "spins along b": {"Cr": -0.006, "Rh": 0.006, "As2": 0.001}}}, "ground_state": {"method": "r²SCAN", "program": "dft", "energy_above_hull_meV_per_atom": 28, "magnetic_order": "ferromagnetic"}, "notes_on_the_results": {"notes": ["Spin–orbit coupling is added to the collinear state by second variation. In r²SCAN the spin moments within atomic spheres are Cr 2.71, Rh −0.05, As1 −0.14, As2 −0.12 μB.", "The easiest direction is c. Spins along b cost 0.100 meV per magnetic atom more, and along a, the hardest, 0.205. The barrier between the first two is K = 0.253 MJ/m³, to within about 0.028 from the k-points and how they are summed.", "In meV per magnetic atom, the energy along b less that along c is made of +0.094 from spin–orbit coupling in second variation with smearing, +0.005 from removing the smearing and +0.000 from the dipolar fields between the atoms (without a sample's shape). Half the change in each element's spin–orbit energy is Cr +0.031, Rh +0.045, As +0.019. That splits what two elements cause together equally between them, and would add up to the first part if second order were exact.", "Orbital moments are means over a site's atoms, projected on orthogonalised (Löwdin) atomic orbitals, in second variation, and positive where parallel to the atom's spin.", "The dipolar part is summed over the spin density of the run without spin–orbit coupling. It leaves out each atom's field on itself, taking an atom to be all the points that lie nearest to it. With touching spheres as the atoms, it would be +0.002 meV per magnetic atom, in place of +0.000.", "In its projected form, r²SCAN sees the spin density only along the direction that is being tested, so a tilt of the spins away from that direction has no exchange field. Symmetry lets the spins cant when they lie along some of these directions. The projected form leaves out the energy of that canting, which can exceed the whole anisotropy, and reverse its sign.", "The finest k-mesh has 10,206 points. The directions' energies are summed on it by tetrahedra, which have no smearing but converge more slowly with the k-mesh. The density, the spin and orbital moments and the elements' shares have a Gaussian smearing of 0.1 eV. The PAW data and the cutoff, of 528 eV, are the defaults of the DFT code."]}, "run_times": {"this_property": ["r²SCAN single point (8 atoms, 378 k-points, spin-polarised): 40 s on 4 vCPUs (Intel Xeon).", "NumPy and SciPy, dipolar sum over the spin density: 3 s on 4 vCPUs (Intel Xeon).", "r²SCAN single point with force-theorem magnetic anisotropy, continued from the converged state, 2 runs (8 atoms, 378 k-points, spin-polarised): 4.9 min (3,024-point k-mesh for the non-self-consistent bands) and 16 min (10,206-point k-mesh for the non-self-consistent bands) on 4 vCPUs (Intel Xeon).", "Together these used 87 vCPU-minutes."]}}